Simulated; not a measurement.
{"formula": "BiN2F3", "space_group": "P2_1/m", "property": "Seebeck coefficient against doping and temperature", "of": {"carriers": "holes"}, "method": {"name": "Boltzmann equation at a constant relaxation time, on HSE06's bands with spin–orbit coupling, as our own script fitted them to its levels and r²SCAN's", "program": "The DFT code and BoltzTraP2 26.3.1", "known_error": "In our only tests with gaps over 1 eV in r²SCAN, on three oxides and TiCoSb, whose gaps reach 2.2 eV, it fell short of all 14 measured coefficients, typically by a third."}, "notes": ["BoltzTraP2 interpolated the bands from 462 k-points that symmetry leaves distinct, and misses further points near the edges by about 2 meV.", "Each mass is that of one parabolic band with as many holes and the same conductivity or Seebeck coefficient.", "While one sign of carrier conducts, the coefficient depends on how the relaxation time changes with energy, and not on its length. The second set of values has scattering in proportion to the density of states, which in doped crystals missed measurements by more, nearly always falling short, and sometimes had the wrong sign.", "Doping only moves the Fermi level in the static crystal's bands, which is crude at 10²¹ per cm³. Phonon drag and polarons are left out, and whether the crystal can be so doped or so heated isn't calculated.", "The remaining notes are on the crystal's structure and ground state.", "Without spin–orbit coupling, the gap in r²SCAN+rVV10 of a compound of Pb, Bi or Po can be far wider than the real one, as it is in PbTe and Bi₂Te₃.", "With spin–orbit coupling a gap in r²SCAN+rVV10 is usually too narrow, so it needn't be nearer the real one than the gap without."], "caution": "Some of these results are doubtful; see the notes after them.", "values": {"net_doping_per_cm3": [1e+18, 1e+19, 1e+20, 1e+21], "seebeck_coefficient_microvolt_per_K": {"300 K": [716, 517, 319, 118], "600 K": [762, 563, 364, 163], "900 K": [788, 590, 391, 190]}, "seebeck_coefficient_with_scattering_by_density_of_states_microvolt_per_K": {"300 K": [731, 533, 335, 138], "600 K": [778, 579, 380, 176], "900 K": [798, 599, 400, 197]}, "seebeck_coefficient_by_axis_microvolt_per_K": {"best conducting": {"300 K": [722, 524, 325, 122], "600 K": [763, 565, 366, 162], "900 K": [784, 585, 386, 183]}, "second": {"300 K": [703, 504, 306, 109], "600 K": [758, 560, 362, 165], "900 K": [798, 600, 402, 206]}, "third": {"300 K": [682, 483, 285, 94], "600 K": [748, 550, 352, 162], "900 K": [799, 601, 403, 212]}}, "conductivity_over_relaxation_time_1e18_per_ohm_m_s": {"300 K": [0.0087, 0.087, 0.86, 8.2], "600 K": [0.0081, 0.081, 0.8, 7.8], "900 K": [0.0077, 0.077, 0.76, 7.5]}, "conductivity_over_relaxation_time_by_axis_1e18_per_ohm_m_s": {"best conducting": {"300 K": [0.017, 0.17, 1.7, 17], "600 K": [0.017, 0.17, 1.7, 16], "900 K": [0.016, 0.16, 1.6, 15]}, "second": {"300 K": [0.0085, 0.085, 0.84, 7.4], "600 K": [0.0073, 0.073, 0.73, 6.9], "900 K": [0.0071, 0.071, 0.71, 6.9]}, "third": {"300 K": [4.5e-05, 0.00045, 0.0043, 0.032], "600 K": [3.4e-05, 0.00034, 0.0034, 0.03], "900 K": [3.2e-05, 0.00032, 0.0032, 0.031]}}, "fermi_level_below_the_valence_band_top_eV": {"300 K": [-0.17, -0.11, -0.04, 0.04], "600 K": [-0.37, -0.25, -0.12, 0.02], "900 K": [-0.58, -0.4, -0.22, -0.01]}, "conductivity_mass_in_electron_masses": {"300 K": [3.3, 3.3, 3.3, 3.4], "600 K": [3.5, 3.5, 3.5, 3.6], "900 K": [3.7, 3.7, 3.7, 3.8]}, "seebeck_mass_in_electron_masses": {"300 K": [5.6, 5.6, 5.5, 4.4], "600 K": [4.0, 4.0, 3.9, 3.4], "900 K": [3.3, 3.3, 3.2, 2.9]}, "highest_power_factor_over_relaxation_time_1e10_W_per_m_K2_s": {"300 K": 13, "600 K": 21, "900 K": 27}, "doping_at_that_power_factor_per_cm3": {"300 K": 5e+20, "600 K": 8e+20, "900 K": 1e+21}, "seebeck_coefficient_at_that_power_factor_microvolt_per_K": {"300 K": 179, "600 K": 183, "900 K": 190}, "gap_of_these_bands_eV": 5.59}, "structure": {"cell": {"a": 4.421, "b": 7.145, "c": 6.659, "beta": 86.03}, "sites": [["Bi", "2e", -0.0869, 0.25, 0.0629], ["N", "2e", 0.257, 0.25, 0.4631], ["N", "2e", 0.4801, 0.25, 0.5246], ["F", "2e", 0.399, 0.25, -0.0042], ["F", "4f", -0.0654, 0.0556, 0.8206]], "relaxed_in": "r²SCAN+rVV10", "starting_structure": "a calculated one from the Alexandria database"}, "ground_state": {"method": "r²SCAN+rVV10", "program": "dft", "energy_above_hull_meV_per_atom": 102, "magnetic_order": "none"}, "notes_on_the_results": {"notes": ["The bands are r²SCAN's, corrected by a fit to HSE06's own levels at 48 k-points. Near the edges the fit misses a point that is left out of it by about 3 meV, on average.", "The bands have a gap of 5.59 eV, against a gap of 4.75 eV in r²SCAN with spin–orbit coupling.", "Within 0.3 eV of their top, the valence bands have maxima at a point near k = (0.5, 0.25, 0.08) (2 valleys). Here k is in the reciprocal axes of the conventional cell. Valleys with a barrier of under 15 meV between them count as one.", "The values without an axis are for grains of all orientations side by side. In so low a symmetry the axes are the conductivity's principal ones, which are found anew at each doping and temperature. It can conduct under 5% as well along the third as it does at best, so the coefficient there is of little use.", "The highest power factor is sought among the dopings of 10¹⁷ to 10²¹ per cm³ that give the coefficient the carriers' own sign, and leave the Fermi level within 0.5 eV of the gap. At 900 K it is still rising at one of those limits.", "The remaining notes are on the crystal's structure and ground state.", "The crystal's relaxation moved far from the starting structure."]}, "run_times": {"this_property": ["r²SCAN single point, 2 runs (12 atoms): 8 s (48 k-points) and 14 s (200 k-points) on 4 vCPUs (AMD EPYC).", "r²SCAN single point with band energies (12 atoms, 48 k-points, bands at 120 k-points): 10 s on 16 vCPUs (AMD EPYC).", "r²SCAN single point with band energies, 2 runs (12 atoms, 48 k-points): 9 s (bands at 27 k-points) and 9 s (bands at 15 k-points) on 4 vCPUs (AMD EPYC).", "r²SCAN+SOC single point with band energies, 7 runs (12 atoms, 48 k-points): from 10 s (bands at 8 k-points) to 75 s (bands at 127 k-points) on 16 vCPUs, summing to 3.4 min.", "Gaussian-process model of a hybrid's correction to the bands, 3 runs: 2 s each on 4 vCPUs (AMD EPYC), summing to 6 s.", "HSE06+SOC single point with band energies, 2 runs (12 atoms, 20 k-points, light settings): 2.8 min (bands at 17 k-points) and 2.9 min (bands at 22 k-points) on 16 vCPUs (Intel Xeon).", "BoltzTraP2, band interpolation and Boltzmann transport (12 atoms, 4 bands, 462 irreducible k-points): 6 s on 4 vCPUs (AMD EPYC).", "BoltzTraP2, band interpolation and search for valleys (12 atoms, 4 bands, 462 irreducible k-points): 4 s on 4 vCPUs (AMD EPYC).", "Together these used 2.5 vCPU-hours."]}}